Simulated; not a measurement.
{"formula": "Na2B8O13", "space_group": "P2_1/c", "property": "relaxed structure and ground state", "method": {"name": "LAK", "program": "VASP 6.6.1", "in_general": "The crystal is relaxed with density functional theory in VASP, a plane-wave PAW code, using LAK, a meta-GGA functional, with spin. DFT starts from a learned potential's guess (PET-MAD or PET-OMat) where that lies near the starting structure, and from the starting structure too where the guess goes far. A few collinear magnetic orders are tried wherever a moment survives, and the relaxation keeps the starting symmetry unless such an order lowers it. All this is at 0 K, for perfectly ordered crystals, without zero-point energy, spin–orbit coupling, a Hubbard U or long-range dispersion forces. VASP gives the energies, forces and stresses, and our own optimiser moves the atoms and the cell, with the stress corrected for the finite cutoff."}, "structure": {"cell": {"a": 8.322, "b": 17.712, "c": 6.479, "beta": 98.06}, "sites": [["Na", "4e", 0.0171, 0.1349, 0.3991], ["Na", "4e", 0.4316, 0.5999, 0.4574], ["B", "4e", 0.0329, 0.6723, 0.5196], ["B", "4e", 0.18, 0.0822, 0.922], ["B", "4e", 0.1944, 0.0125, 0.5774], ["B", "4e", 0.2203, 0.2187, 0.9068], ["B", "4e", 0.2611, 0.5049, 0.7295], ["B", "4e", 0.2689, 0.7458, 0.9624], ["B", "4e", 0.3193, 0.6075, 0.988], ["B", "4e", 0.4625, 0.2, 0.4383], ["O", "4e", 0.0298, 0.1027, 0.0088], ["O", "4e", 0.0546, 0.2309, 0.9076], ["O", "4e", 0.1334, 0.0627, 0.7025], ["O", "4e", 0.1799, 0.6883, 0.4532], ["O", "4e", 0.1857, 0.0357, 0.3709], ["O", "4e", 0.2081, 0.6755, 0.9556], ["O", "4e", 0.25, 0.5579, 0.1338], ["O", "4e", 0.2739, 0.0224, 0.0366], ["O", "4e", 0.2882, 0.1503, 0.9252], ["O", "4e", 0.3003, 0.2143, 0.386], ["O", "4e", 0.333, 0.5726, 0.7872], ["O", "4e", 0.4351, 0.7416, 0.4805], ["O", "4e", 0.4798, 0.6307, 0.0912]], "relaxed_in": "LAK", "starting_structure": "a measured one from the Crystallography Open Database", "before_relaxation": {"space_group": "P2_1/c", "cell": {"a": 8.429, "b": 17.796, "c": 6.542, "beta": 96.49}, "sites": [["Na", "4e", 0.0367, 0.1374, 0.4181], ["Na", "4e", 0.4234, 0.5994, 0.459], ["B", "4e", 0.0231, 0.6733, 0.5148], ["B", "4e", 0.1859, 0.0818, 0.9384], ["B", "4e", 0.199, 0.0115, 0.5938], ["B", "4e", 0.2327, 0.216, 0.9183], ["B", "4e", 0.2561, 0.5058, 0.7429], ["B", "4e", 0.2626, 0.7448, 0.9731], ["B", "4e", 0.3181, 0.6079, 0.9918], ["B", "4e", 0.4724, 0.2023, 0.4463], ["O", "4e", 0.0363, 0.1046, 0.0232], ["O", "4e", 0.0693, 0.2287, 0.9068], ["O", "4e", 0.1474, 0.0622, 0.7236], ["O", "4e", 0.171, 0.691, 0.4608], ["O", "4e", 0.1824, 0.0334, 0.3888], ["O", "4e", 0.2062, 0.6745, 0.969], ["O", "4e", 0.2563, 0.5578, 0.1435], ["O", "4e", 0.2702, 0.0218, 0.0526], ["O", "4e", 0.2964, 0.148, 0.9417], ["O", "4e", 0.3143, 0.2179, 0.403], ["O", "4e", 0.3257, 0.573, 0.7921], ["O", "4e", 0.4237, 0.7405, 0.4891], ["O", "4e", 0.4761, 0.6324, 0.0766]]}}, "values": {"volume_Å3_per_atom": 10.28, "density_g_per_cm3": 2.39, "formation_energy_eV_per_atom": -2.544, "band_gap_eV": 6.03, "least_direct_gap_eV": 6.03, "magnetic_order": "none"}, "measured": ["The calculation began from the structure of COD 8103738 (Zeitschrift fuer Kristallographie (149,1979-) 217 444 2002)."], "notes_on_the_results": {"notes": ["Relaxed Na₂B₈O₁₃: space group P2_1/c, 92 atoms in the primitive cell, 10.28 Å³ per atom, 2.39 g/cm³", "Neighbours: Na1 has 8 O at 2.27 to 2.78 Å. Na2 has 8 O at 2.44 to 2.80 Å. B1, B3, B4, B5, B6 and B8 have 3 O at 1.34 to 1.40 Å. B2 and B7 have 4 O at 1.46 to 1.52 Å. O1, O2, O3, O11, O12 and O13 have 2 B at 1.34 to 1.49 Å (117 to 132° apart) and 1 Na at 2.40 to 2.61 Å. O4, O7 and O8 have 2 B at 1.36 to 1.47 Å (122 to 131° apart) and 2 Na at 2.52 to 2.80 Å. O5 has 2 B at 1.38 and 1.39 Å (121° apart) and 1 Na at 2.27 Å. O6 and O9 have 2 B (1 at 1.34 and 1 at 1.50 to 1.52 Å) (119 to 121° apart) and 1 Na at 2.33 to 2.51 Å. O10 has 2 B at 1.37 and 1.38 Å (128° apart) and 1 Na at 2.76 Å. The shortest Na–B distance is 2.77 Å and Na–Na 3.74 Å.", "Formation energy: −2.544 eV per atom, from bcc Na (space group Im-3m), α-rhombohedral B (space group R-3m) and O₂ molecules.", "Magnetism: no moments survive from a start with parallel spins.", "Band gap (LAK): 6.03 eV, direct, at Γ."]}, "run_times": {"this_calculation": ["The learned potential PET-MAD, first guess at the structure, which DFT may not use (92 atoms): 47 s on 4 vCPUs (AMD EPYC).", "VASP, LAK single point, 2 runs (92 atoms): 23 min (6 k-points, spin-polarised, light settings) and 41 min (24 k-points) on 16 vCPUs (AMD EPYC).", "The learned potential PET-OMat, finite-difference Hessian to precondition DFT's relaxation (92 atoms): 58 s on 4 vCPUs (AMD EPYC).", "VASP, LAK relaxation (92 atoms, 6 k-points, 7 steps): 73 min on 16 vCPUs (AMD EPYC).", "VASP, LAK single point with band energies (92 atoms, 12 k-points, bands at 47 k-points): 2.2 h on 16 vCPUs (AMD EPYC).", "Together these used 72 vCPU-hours."]}}